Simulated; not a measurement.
{"property": "formation energy and charge levels of a defect in a 2D semiconductor or insulator", "host": "monolayer WSe₂ (2H) under 2% biaxial tension", "formula": "WSe2", "defect": "Au on a site of Se", "symbol": "Au_Se", "series": ["Atoms on a site of Se, in monolayer WSe₂ under 2% biaxial tension, with what is put in changing", "Au_Se in monolayer WSe₂, with the biaxial strain changing"], "method": "Plane-wave PAW DFT in our DFT code, on a free-standing monolayer that repeats only in its plane, with no symmetry and no vibrations. r²SCAN+rVV10 made 62 rough relaxations in a cell of 48 sites at one k-point, from different sites, remade bonds, random moves and net spins, and from the lowest neutral shapes among 120 relaxations in a learned potential. The search had no starts from the learned potential PET-MAD. In 3,051 other cases its starts gave a neutral form over 0.1 eV (4% of a typical gap) below the other first starts' in 1.0%, and such a form of another defect in 2.4%. That test covered only neutral states. r²SCAN+rVV10 relaxed the lowest few at each charge in the main cell of 108 sites at Γ, and HSE06, which has no dispersion here, relaxed the lowest few of those, and each charge's shape at the next. r²SCAN+rVV10 also tried HSE06's lowest. rev-vdW-DF2 relaxed only r²SCAN+rVV10's lowest, or failing that HSE06's. Each of these three functionals has its own lattice, which is strained and held. Forces were brought under 0.025 eV/Å. The charges from −2 to +2 were tried. The screened hybrid is a single point on HSE06's structure. It is r²SCAN with a share of exact exchange that follows the sheet's calculated screening, from 6% at short range to 100% at long range. Spin–orbit coupling is only in the values that name it, which are single points with any moment along the normal. Each listed charge's lowest state in the main cell was tested by our DFT code's search for lower electronic states. A charged cell is corrected to a lone defect by our own form of the dielectric-slab correction (after Komsa and others, Phys. Rev. X 4, 031044), with r²SCAN+rVV10's static polarisabilities and the far atoms' potentials.", "lab_check_and_known_error": "This kind missed its lab check for levels, sites and ionisation energies, and passed it for the type of doping. The levels were measured by tunnelling in Mo and W dichalcogenides on substrates, while these sheets are free, and are themselves uncertain by 0.1 to 0.35 eV. With spin–orbit shifts added, HSE06's one-electron levels missed 21 measured depths by 0.30 eV on average (14% of the gap, against a mark of 10%), mostly by being shallower, and ordered 87% of clearly different pairs rightly. Its charge transition levels missed 12 by 0.29 eV (15%), the screened hybrid's by 0.27 (14%), and both ordered only 55% rightly. HSE06 had the measured type of doping in 24 of 26 cases, and the site, shape or spin in 10 of 14, some of them measured on thicker crystals, and two hosts' ionisation energies missed by 3% on average. Before doubtful measurements were set aside those were 25 of 29, 10 of 15 and, for three hosts, 6%. No formation energy was checked against a measurement. In r²SCAN+rVV10, and mostly in Mo and W dichalcogenides, a cell about twice as large moved formation energies and levels by 0.02 eV on average (under 1% of the mean energy or gap), though a shallow carrier's can move by 0.2. In that functional VASP repeated 49 formation energies to 0.02 eV on average (0.7% of their mean size), and 99 levels to under 0.01 eV (0.3% of the gap). In 59 cases from across this kind, a search with three times the starts found an HSE06 state that was over 0.1 eV lower (4% of a typical gap) at 10 of 195 charges, by up to 0.85 eV, though at none in a Mo or W dichalcogenide.", "definitions": "A defect counts as named while its guests stay near their sites and no other atom leaves its own by most of a bond. Other defects of the same atoms, such as swaps, weren't searched in full. Charge transition levels are thermodynamic, between the lowest shapes and spins found at each charge, and include the weakly screened energy of charging a sheet in vacuum. Of the band gaps, only the screened hybrid's and G₀W₀'s have that energy too, so a level just beyond another method's edge (a negative depth) can be inside a free sheet's gap. The screened hybrid's depths can be a few tenths of an eV too large, as its gap is mostly wider than G₀W₀'s and lacks spin–orbit coupling. A substrate or a dielectric would narrow the gap, and make donors and acceptors shallower. A carrier spreads over the cell if its mean weight on the outer half of the atoms is over 60% of that on all. A charge that is only such a carrier isn't counted, and a method that doesn't hold a charge has no value for its levels. A defect that is positive at mid-gap acts as a donor, and one that is negative as an acceptor, while a neutral one may still be a deep trap. There two charges are given where a level lies within 0.1 eV, and a neutral defect's spread carrier counts as given up. The screening length is 2π times the in-plane polarisability. One-electron levels are Kohn–Sham eigenvalues above that method's valence band, aligned by the far atoms with no charge correction. They're among the ten bands on either side of the last filled one, less those that spread over the cell. Without spin or spin–orbit coupling each holds two electrons. HSE06's solid reservoirs have r²SCAN+rVV10's cells, which are scaled to its own minimum unless they hold layers, chains or molecules. In a limit that is rich in one of the host's elements, the monolayer sets the other's, and no further compound is considered. A method in which the monolayer is unstable against its elements has no such limits. Heights count from the bent sheet, and nearest atoms are in Å from the defect's middle, with z along the normal. Moments are Hirshfeld's. A small v is a vacancy.", "notes": ["At the charge +2, r²SCAN+rVV10 didn't hold a further hole at the defect.", "In HSE06 the level to the charge -2 lies well inside the conduction band, and isn't listed."], "host_values": {"lattice_constants_Å": {"HSE06": [3.353], "r²SCAN+rVV10": [3.365], "rev-vdW-DF2": [3.37]}, "bonds_in_HSE06_Å": {"W–Se": [2.54]}, "band_gap_eV": {"HSE06": 1.79, "screened hybrid": 2.29, "r²SCAN+rVV10": 1.46, "rev-vdW-DF2": 1.37, "r²SCAN+rVV10 with spin–orbit coupling": 1.17}, "valence_band_from_the_vacuum_eV": {"HSE06": -5.56, "screened hybrid": -5.84, "r²SCAN+rVV10": -5.44, "rev-vdW-DF2": -5.41, "r²SCAN+rVV10 with spin–orbit coupling": -5.17}, "static_screening_length_in_r²SCAN+rVV10_Å": 45.5, "formation_energy_eV_per_formula_unit": {"HSE06": -1.91, "r²SCAN+rVV10": -1.59, "rev-vdW-DF2": -1.45}}, "formation_energy_when_neutral_eV": {"from fcc Au and solid Se (P3_121)": {"HSE06": 3.49, "r²SCAN+rVV10": 3.56, "rev-vdW-DF2": 3.25}, "on the two limits": "They are lower bounds, since a guest's own compounds with the host's elements may form first, which can raise them by several eV.", "W-rich, with Au from fcc Au": {"HSE06": 2.53, "r²SCAN+rVV10": 2.77, "rev-vdW-DF2": 2.52}, "Se-rich, with Au from fcc Au": {"HSE06": 3.49, "r²SCAN+rVV10": 3.56, "rev-vdW-DF2": 3.25}}, "charge_with_the_Fermi_level_at_mid_gap": {"HSE06": "0", "screened hybrid": "0", "r²SCAN+rVV10": "0", "rev-vdW-DF2": "0"}, "charges_stable_within_the_gap": {"HSE06": [1, 0, -1], "screened hybrid": [1, 0, -1]}, "charge_transition_levels": [{"transition": "(+1/0)", "from_the_vacuum_eV": {"HSE06": -4.87, "screened hybrid": -4.89, "r²SCAN+rVV10": -4.9, "rev-vdW-DF2": -4.91, "r²SCAN+rVV10 with spin–orbit coupling": -4.9}, "above_the_valence_band_eV": {"HSE06": 0.69, "screened hybrid": 0.96, "r²SCAN+rVV10": 0.54, "rev-vdW-DF2": 0.5, "r²SCAN+rVV10 with spin–orbit coupling": 0.27}, "below_the_conduction_band_eV": {"HSE06": 1.1, "screened hybrid": 1.33, "r²SCAN+rVV10": 0.92, "rev-vdW-DF2": 0.87, "r²SCAN+rVV10 with spin–orbit coupling": 0.9}}, {"transition": "(0/-1)", "from_the_vacuum_eV": {"HSE06": -3.99, "screened hybrid": -4.0, "r²SCAN+rVV10": -4.02, "rev-vdW-DF2": -4.01, "r²SCAN+rVV10 with spin–orbit coupling": -4.02}, "above_the_valence_band_eV": {"HSE06": 1.57, "screened hybrid": 1.85, "r²SCAN+rVV10": 1.42, "rev-vdW-DF2": 1.4, "r²SCAN+rVV10 with spin–orbit coupling": 1.15}, "below_the_conduction_band_eV": {"HSE06": 0.22, "screened hybrid": 0.44, "r²SCAN+rVV10": 0.04, "rev-vdW-DF2": -0.03, "r²SCAN+rVV10 with spin–orbit coupling": 0.02}}], "agreement_of_the_methods": "HSE06, r²SCAN+rVV10 and rev-vdW-DF2 agree on the sign of the formation energy from the elements, and span 0.31 eV, or 9% of the largest. HSE06, screened hybrid, r²SCAN+rVV10 and rev-vdW-DF2 agree on its charge at mid-gap. From the vacuum, the 4 functionals' (+1/0) levels span 0.04 eV, or 2% of HSE06's gap. From the vacuum, the 4 functionals' (0/-1) levels span 0.03 eV, or 2% of HSE06's gap.", "states": [{"charge": 1, "method": "HSE06", "net_spin_μB": 0, "structure": "One Au lies 0.28 Å outwards from a site of Se, with 3 W at 2.74 Å.", "Bader_charges_e": ["Au -0.27"], "one_electron_levels_in_the_gap_eV": {"HSE06": ["1.29 (×2): empty, 61% on W, 25% on Se, 13% on Au"], "r²SCAN+rVV10 with spin–orbit coupling": ["0.61 (×2): empty", "0.68 (×2): empty"]}, "charge_correction_eV": 0.75, "nearest_atoms": ["Au 0.00 0.00 1.90", "W -1.69 0.97 -0.03", "W 0.00 -1.94 -0.03", "W 1.68 0.97 -0.03", "Se 0.00 0.00 -1.63", "Se 1.66 2.88 1.63", "Se -1.67 2.88 1.63", "Se 1.66 -2.88 1.63", "Se 3.33 0.00 1.63", "Se -3.33 0.00 1.63", "Se -1.67 -2.88 1.63"]}, {"charge": 0, "method": "HSE06", "net_spin_μB": 1, "structure": "One Au lies 0.23 Å outwards from a site of Se, with 3 W at 2.71 and 2.75 (×2) Å.", "largest_moments_μB": ["W 0.41", "W 0.38", "Au 0.12", "W -0.07"], "Bader_charges_e": ["Au -0.33"], "one_electron_levels_in_the_gap_eV": {"HSE06": ["0.74: up, filled, 61% on W, 26% on Se, 13% on Au", "1.50: up, empty, 65% on W, 23% on Se, 12% on Au", "1.63: down, empty, 66% on W, 23% on Se, 11% on Au", "1.71: down, empty, 64% on W, 25% on Se, 11% on Au"], "r²SCAN+rVV10 with spin–orbit coupling": ["0.55: filled", "0.87: empty", "0.95: empty", "1.03: empty"]}, "nearest_atoms": ["Au 0.00 0.00 1.85", "W 1.70 0.98 -0.01", "W 0.09 -1.98 -0.04", "W -1.67 1.06 -0.05", "Se 0.01 0.01 -1.62", "Se -1.61 -2.87 1.62", "Se -3.29 0.04 1.62", "Se 1.68 2.90 1.63", "Se 3.36 0.00 1.64", "Se -1.64 2.94 1.64", "Se 1.73 -2.89 1.64"]}, {"charge": -1, "method": "HSE06", "net_spin_μB": 2, "structure": "One Au lies 0.17 Å outwards from a site of Se, with 3 W at 2.73 Å.", "largest_moments_μB": ["W 0.54", "W 0.54", "W 0.54", "Au 0.24", "W -0.08", "W -0.08", "W -0.08"], "Bader_charges_e": ["Au -0.40"], "one_electron_levels_in_the_gap_eV": {"HSE06": ["0.95 (×2): up, filled, 62% on W, 24% on Se, 14% on Au"], "r²SCAN+rVV10 with spin–orbit coupling": ["0.73: filled", "0.77: filled"]}, "charge_correction_eV": 0.69, "nearest_atoms": ["Au 0.00 0.00 1.80", "W -1.75 1.01 -0.04", "W 0.00 -2.02 -0.04", "W 1.74 1.01 -0.04", "Se 0.00 0.00 -1.59", "Se -1.68 2.90 1.64", "Se 1.67 -2.90 1.64", "Se -3.35 0.00 1.64", "Se 3.35 0.00 1.64", "Se 1.67 2.90 1.64", "Se -1.68 -2.90 1.64"], "next_states_found": [{"higher_by_eV": {"HSE06": 0.14}, "net_spin_μB": 0, "structure": "One Au lies 0.17 Å outwards from a site of Se, with 3 W at 2.71 (×2) and 2.76 Å. Its moments are opposed (a broken-symmetry state), so this isn't a true gap between multiplets."}, {"higher_by_eV": {"HSE06": 0.22}, "net_spin_μB": 0, "structure": "One Au lies 0.19 Å outwards and 0.07 Å sideways from a site of Se, with 3 W at 2.70 (×2) and 2.74 Å."}]}], "run_times": ["r²SCAN+rVV10 single point in our DFT code (48 atoms): 22 s on 4 vCPUs (AMD EPYC).", "r²SCAN+rVV10 rough relaxations of the search, up to eight in turn, in our DFT code, 16 runs (48 atoms): 75 to 2,956 s each on 4 vCPUs (AMD EPYC 9755).", "relaxations with a learned potential, and not DFT (48 atoms): 7 s on one shared H100.", "r²SCAN+rVV10 single point in our DFT code, 6 runs (108 atoms): 34 to 217 s each on 16 vCPUs (AMD EPYC, AMD EPYC 9755, Intel Xeon Platinum 8488C).", "r²SCAN+rVV10 relaxation in our DFT code, 8 runs (108 atoms): 117 to 451 s each on 16 vCPUs (AMD EPYC 9755, Intel Xeon 6975P-C).", "HSE06 single point in our DFT code (108 atoms): 14 s on one H200.", "HSE06 relaxation in our DFT code, 6 runs (108 atoms): 12 to 34 s each on one H100.", "HSE06 search for a lower electronic state in our DFT code, 4 runs (108 atoms): 44 to 58 s each on one H100.", "r²SCAN+rVV10 search for a lower electronic state in our DFT code, 5 runs (108 atoms): 549 to 2,133 s each on 16 vCPUs (AMD EPYC 9755).", "screened hybrid single point in our DFT code (108 atoms): 32 s on one H200.", "screened hybrid single point with a search for a lower electronic state in our DFT code, 4 runs (108 atoms): 41 to 156 s each on one H100.", "rev-vdW-DF2 single point in our DFT code (108 atoms): 33 s on 16 vCPUs (AMD EPYC).", "rev-vdW-DF2 relaxation with a search for a lower electronic state in our DFT code, 4 runs (108 atoms): 119 to 464 s each on 16 vCPUs (AMD EPYC 9755, Intel Xeon Platinum 8488C).", "r²SCAN+rVV10 spin–orbit single point in our DFT code (108 atoms): 16 s on one H200.", "r²SCAN+rVV10 spin–orbit single point with a search for a lower electronic state in our DFT code, 4 runs (108 atoms): 22 to 57 s each on one H100."]}